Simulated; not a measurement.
{"formula": "Y2Nb3Si4", "space_group": "P4_12_12", "property": "Bader charges", "method": {"name": "r²SCAN, with Bader's analysis of the density", "program": "our DFT code", "known_error": "In our tests on over 100 crystals, our DFT code's and VASP's mean charges of an element differed by 0.01 e in the median, and by about 0.3 e at most, in perchlorates, where our DFT code's match a calculation with all the electrons."}, "notes": ["Sites are numbered by element in the order of the structure's list, and are given only where an element's atoms differ by 0.05 e or more.", "A Bader charge is not an oxidation state: in a salt it's usually smaller, and in an alloy it also counts how the atoms share the space.", "Our own script averages the atoms' charges, and gives any maximum of the density on a bond between two like atoms of a non-metal or metalloid to those atoms.", "Electrons between the atoms, as in an electride, count as an atom's unless the density has a maximum there."], "values": {"mean_charges_e": {"Y": 1.56, "Nb": 0.76, "Si": -1.35}, "charges_of_unlike_sites_e": {"Si1": -1.3, "Si2": -1.39}, "mean_basin_volumes_Å3": {"Y": 14.8, "Nb": 16.4, "Si": 20.9}}, "structure": {"cell": {"a": 7.054, "c": 13.047}, "sites": [["Y", "8b", 0.001, 0.3413, 0.0327], ["Nb", "4a", 0.6722, 0.6722, 0], ["Nb", "8b", 0.0087, 0.1523, 0.6263], ["Si", "8b", 0.047, 0.7068, 0.9373], ["Si", "8b", 0.134, 0.2044, 0.817]], "relaxed_in": "r²SCAN", "starting_structure": "a calculated one from the Materials Cloud three-dimensional crystals database, as copied in the data set Massive Atomic Diversity"}, "ground_state": {"method": "r²SCAN", "program": "our DFT code", "energy_above_hull_meV_per_atom": 0, "magnetic_order": "none"}, "run_times": {"this_property": ["Our DFT code, r²SCAN single point with Bader charges (36 atoms, 150 k-points): 45 s on 16 vCPUs (AMD EPYC)."]}}